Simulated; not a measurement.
{"material": "amorphous Si₄₀Al₃₁Hf₂₉ oxynitride with 26% N", "nominal_atomic_percent": {"Al": 11.77, "Hf": 11.02, "N": 16.12, "O": 45.89, "Si": 15.19}, "how_its_cells_were_made": "The learned potential PET-MAD-S 1.6 cooled 6 melts of about 100 atoms (starting temperature 3600 to 4400 K) at 80 to 98 K/ps, with its pressure corrected to DFT's, to 45% of their starting temperature, and then to 300 K in a few ps. VASP, in r²SCAN+rVV10 without spin, then relaxed each glass's atoms and volume at 0 K. Springs kept the hot anions from pairing. So fast a quench leaves more disorder than a real glass has, and the composition may really crystallise or unmix.", "cell": "Number 2 of 6. One cell's values scatter about the glass's.", "atoms_in_the_cell": {"Al": 12, "Hf": 11, "N": 16, "O": 46, "Si": 15}, "structure": {"method": "A learned potential's quench, last relaxed in r²SCAN+rVV10 by our DFT code.", "cubic_cell_side_angstrom": 10.792, "positions_angstrom": {"Al": [[7.11, 3.1, 9.3], [9.95, 0.84, 2.42], [6.83, 4.48, 6.48], [8.74, 10.69, 5.11], [6.53, 0.45, 10.58], [5.78, 3.57, 3.41], [2.17, 8.5, 4.49], [5.98, 1.98, 6.39], [2.24, 2.56, 10.16], [8.36, 9.43, 8.37], [2.98, 7.53, 7.4], [3.22, 2.72, 4.87]], "Hf": [[0.1, 7.23, 8.12], [10.41, 3.84, 8.84], [2.22, 10.45, 8.3], [9.26, 4.51, 3.4], [6.3, 8.55, 4.05], [9.47, 7.59, 4.08], [7.51, 6.56, 9.34], [1.6, 5.54, 5.69], [2.46, 7.13, 10.39], [9.97, 6.64, 0.41], [4.73, 4.49, 10.67]], "N": [[4.31, 3.56, 8.65], [3.1, 1.1, 9.42], [8.09, 6.24, 3.31], [8.15, 9.05, 4.52], [1.79, 7.54, 6.01], [9.31, 7.95, 9.18], [10.15, 4.98, 1.54], [2.44, 10.3, 4.64], [5.85, 7.53, 2.09], [10.52, 5.57, 4.6], [3.52, 5.8, 1.58], [10.79, 5.24, 7.29], [5.84, 2.07, 10.21], [1.96, 8.34, 8.78], [0.99, 0.4, 6.84], [7.89, 10.75, 9.52]], "O": [[7.72, 3.21, 3.59], [6.61, 5.93, 7.5], [3.58, 7.99, 3.5], [8.39, 4.73, 5.78], [1.66, 3.79, 2.26], [10.26, 2.61, 2.57], [9.5, 7.24, 6.29], [4.65, 7.74, 7.43], [9.13, 10.59, 6.98], [6.65, 4.72, 9.88], [5.84, 1.8, 3.06], [2.83, 3.79, 6.23], [3.95, 3.6, 3.43], [6.08, 7.13, 5.33], [6.11, 4.79, 2.04], [4.31, 1.45, 5.46], [5.21, 9.89, 4.91], [9.18, 5.32, 9.5], [3.57, 10.11, 7.0], [9.2, 0.93, 0.83], [3.95, 6.06, 9.79], [5.9, 10.06, 0.88], [6.99, 3.09, 7.52], [3.34, 3.3, 0.47], [0.55, 2.94, 10.79], [3.9, 8.3, 0.8], [0.64, 8.34, 3.57], [1.7, 3.55, 8.7], [6.15, 7.87, 10.1], [7.29, 1.17, 5.34], [2.5, 5.53, 3.99], [10.5, 0.59, 9.15], [0.75, 6.14, 9.85], [5.34, 1.11, 7.76], [10.04, 2.47, 7.38], [2.7, 5.74, 7.59], [7.17, 8.38, 7.61], [0.37, 10.43, 1.95], [8.79, 2.59, 9.68], [1.04, 7.92, 0.94], [10.43, 0.34, 4.52], [1.66, 2.04, 4.63], [5.8, 3.63, 5.32], [8.38, 0.58, 3.26], [9.61, 8.14, 1.94], [7.87, 6.48, 0.65]], "Si": [[9.68, 5.61, 6.09], [7.02, 6.18, 2.01], [3.0, 4.15, 7.84], [4.06, 7.26, 2.17], [6.09, 7.41, 6.92], [0.28, 3.56, 1.5], [0.3, 8.86, 2.04], [4.61, 1.87, 8.99], [5.57, 8.53, 0.62], [10.32, 0.89, 7.51], [1.18, 0.58, 5.11], [9.12, 0.97, 10.05], [2.9, 4.68, 2.69], [7.27, 1.64, 3.73], [3.89, 10.63, 5.48]]}}, "density": {"method": "The volume that VASP's r²SCAN+rVV10 gave after the learned potential's quench.", "known_error": "It was 4% from the measured density (root mean square) in 45 oxide glasses and dense films.", "g_per_cm3": 4.85}, "thermal_conductivity": {"method": "Calculated by the harmonic theory of Allen and Feldman, in r²SCAN+rVV10 without spin, by our plane-wave PAW DFT code. That relaxed the cell's atoms again at its volume, to 0.003 eV/Å, and found its force constants by perturbation theory, at 500 eV and Γ. They were interpolated to 4×4×4 wavevectors, with the long-ranged forces of the Born charges. A mode's diffusivity sums its couplings to the others by the heat flux, and we gave that sum's delta function a Gaussian's standard deviation of 1.4 meV, which is four spacings of the lower half of the modes. The modes have Bose–Einstein statistics, and the structure is frozen at every temperature. Anharmonicity, the long free paths of sound waves, any electrons' heat and a film's interfaces are left out.", "known_error": "It usually reads low, and it failed its check on films. For about 55 bulk oxide glasses at room temperature, it gave a median 0.8 of the measured value, and 0.65 to 1.1 for eight in ten. About a quarter of those were measured as diffusivities, which we multiplied by our own heat capacities. For 19 oxide and nitride films the median was 0.8 too, but that range was 0.5 to 1.6, and it predicted the changes between one laboratory's films no better than assuming none. In–Zn and In–Ga–Zn oxides read 0.45 to 0.75, and no oxide of Hf or Zr could be checked. Other temperatures are nearly unchecked, and the cold values can be much lower still, as Si₃N₄'s was at 100 K.", "at_300_k_w_per_m_k": 0.758, "along_x_y_and_z_at_300_k_w_per_m_k": [0.768, 0.745, 0.762], "by_temperature_w_per_m_k": {"100 K": 0.335, "150 K": 0.489, "200 K": 0.605, "250 K": 0.693, "300 K": 0.758, "400 K": 0.846, "500 K": 0.899, "600 K": 0.933}}, "dielectric_response": {"method": "Perturbation theory in r²SCAN+rVV10 by our DFT code, on a shifted 2×2×2 mesh, with the ions' part from the harmonic modes at Γ. One soft mode can dominate that part in a cell.", "known_error": "These weren't themselves checked against measurements. In 356 oxide cells both constants were a median 2% above those of a method in VASP, whose static constant erred by about 25% against measured oxides. That one was 1.6 to 1.8 times too high for five of nine films with much La or Zr, and only 0.4 to 0.6 of the four highest measured constants, those of Nb₂O₅, SrTa₂O₆, LaLuO₃ and a bismuth borate.", "electronic_dielectric_constant": 3.43, "static_dielectric_constant": 9.58, "mean_born_charges_e": {"Al": 2.88, "Hf": 4.31, "N": -2.41, "O": -1.98, "Si": 3.18}}, "run_times": ["r²SCAN+rVV10 relaxation, perturbation theory with a field and Allen–Feldman sums in our DFT code (100 atoms): 589 s on 16 vCPUs (AMD EPYC)."]}